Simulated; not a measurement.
{"formula": "NbH2", "space_group": "Fm-3m", "property": "Bader charges", "method": {"name": "r²SCAN, with Bader's analysis of the density", "program": "our DFT code", "known_error": "In our tests on over 100 crystals, our DFT code's and VASP's mean charges of an element differed by 0.01 e in the median, and by about 0.3 e at most, in perchlorates, where our DFT code's match a calculation with all the electrons."}, "notes": ["A Bader charge is not an oxidation state: in a salt it's usually smaller, and in an alloy it also counts how the atoms share the space.", "Our own script averages the atoms' charges, and gives any maximum of the density on a bond between two like atoms of a non-metal or metalloid to those atoms.", "Electrons between the atoms, as in an electride, count as an atom's unless the density has a maximum there."], "values": {"mean_charges_e": {"Nb": 1.34, "H": -0.67}, "mean_basin_volumes_Å3": {"Nb": 13.5, "H": 5.0}}, "structure": {"cell": {"a": 4.547}, "sites": [["Nb", "4a", 0, 0, 0], ["H", "8c", 0.25, 0.25, 0.25]], "relaxed_in": "r²SCAN", "starting_structure": "a measured one from the Crystallography Open Database"}, "ground_state": {"method": "r²SCAN", "program": "our DFT code", "energy_above_hull_meV_per_atom": 0, "magnetic_order": "none"}, "run_times": {"this_property": ["Our DFT code, r²SCAN single point with Bader charges (3 atoms, 21×21×21 k-mesh): 2 s on 4 vCPUs (AMD EPYC)."]}}